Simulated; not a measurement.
{"formula": "Ca3IrO6", "space_group": "R-3", "property": "surface energy and band edges", "of": {"face": "(1 1 -2 0)", "terminations": ["half a plane of O, with Ca at 0.09 Å, 2 O at 0.57 Å, Ca at 0.68 Å, 2 O at 0.95 Å, 2 Ir at 1.55 Å, 2 O at 2.15 Å, Ca at 2.42 Å, 2 O at 2.53 Å, Ca at 3.01 Å, 2 O at 3.13 Å and 2 Ca at 3.89 Å beneath it as cut", "half a plane of O, with 2 Ca at 0.72 Å, 2 O at 1.48 Å and Ca at 1.61 Å beneath it as cut"]}, "method": {"name": "r²SCAN on a slab", "program": "dft", "known_error": "Magnets with a gap are untested, and on ten faces of other crystals ionisation energies were on average 0.8 eV too low in r²SCAN and 0.4 eV off in HSE06, and up to 1.7 and 1.1 too low."}, "notes": ["The slab was started in the crystal's magnetic order, and no other was tried at the face.", "The band edges are the crystal's own, and leave out the face's states in the gap, which either side may hold.", "The moments are sizes, for each element's outermost atoms, however deep those lie. Each is within a sphere whose radius is about 0.4 of its atom's shortest bond, so a change in that bond at the face changes the value by that alone.", "The cut leaves half of one plane on each side, and a face that ends in a whole plane can have very different values.", "The cut breaks 15.3 Ca–O (2.30 to 2.42 Å) and 1.7 Ir–O (1.94 Å) bonds per nm², for the two new faces together.", "The slab's two sides differ, so its energy and stress are their means, and any pair of numbers is in the order of the terminations.", "The slab's atoms weren't shaken in DFT, so any distortion that orders the orbitals at the face may have been missed. In our tests with a U on six faces whose ions have a choice of orbitals, shaking lowered two surface energies, by 12 and 23%.", "The slab is bare and stoichiometric. A learned potential (PET-OMat) chose its cut and starting positions, from which r²SCAN relaxed it, with its middle held. A reconstruction may have been missed.", "The remaining notes are on the crystal's structure and ground state.", "With spin–orbit coupling a gap in r²SCAN is usually too narrow, so it needn't be nearer the real one than the gap without.", "The magnetic orders were compared without spin–orbit coupling, which is strong on Ir, and can change which is lowest.", "r²SCAN can choose the wrong magnetic order, or give one to a crystal that really has none."], "caution": "The crystal's structure or ground state is in some doubt; see the notes after the results.", "structure": {"cell": {"a": 9.363, "c": 10.912}, "sites": [["Ca", "18f", 0.042, 0.2697, 0.204], ["Ir", "3a", 0, 0, 0], ["Ir", "3b", 0, 0, 0.5], ["O", "18f", 0.027, 0.1786, 0.8956], ["O", "18f", 0.027, 0.1861, 0.4034]], "relaxed_in": "r²SCAN", "starting_structure": "a calculated one from the Open Quantum Materials Database", "slab": {"atoms": 100, "thickness_A": 23.4, "surface_cell": {"a": 6.52, "b": 9.06, "gamma": 92.7}}}, "values": {"mean_surface_energy_J_per_m2": 1.08, "ionisation_energy_eV": [5.06, 4.46], "electron_affinity_eV": [4.03, 3.42], "filled_surface_states_above_valence_top_eV": 0.49, "mean_tensile_surface_stress_averaged_over_directions_N_per_m": 0.3, "outer_atoms_move_out_from_slab_middle_A": [{"O": 0.02}, {"O": -0.27}], "moment_within_spheres_of_topmost_atoms_μB": [{"Ir": 1.02}, {"Ir": 1.15}], "their_moment_within_spheres_in_the_crystal_μB": [{"Ir": 1.19}, {"Ir": 1.19}]}, "ground_state": {"method": "r²SCAN", "program": "dft", "energy_above_hull_meV_per_atom": 0, "magnetic_order": "ferrimagnetic"}, "notes_on_the_results": {"notes": ["A calculation of the band edges in HSE06 failed.", "The values leave out spin–orbit coupling, which takes the crystal's gap from 1.04 to 0.85 eV, and can move both band edges.", "The remaining notes are on the crystal's structure and ground state.", "Its opposed Ir moments are equal, as in an antiferromagnet, and it counts as ferrimagnetic only because no symmetry relates their sites.", "Without a U, the gap in r²SCAN of a compound with moments on an open d shell can be several times too narrow."]}, "run_times": {"this_property": ["The learned potential PET-OMat, first guess at the structure, which DFT may not use (20 atoms): 8 s on 4 vCPUs (Intel Xeon).", "The learned potential PET-OMat, screening and relaxations of candidate slabs, 4 runs: from 58 s (at most 96 atoms, 1 face) to 7.2 min (at most 96 atoms, 12 faces) on 16 vCPUs, summing to 15 min.", "r²SCAN relaxation in a fixed cell, 6 runs (spin-polarised, cell with vacuum): from 56 s (60 atoms, 6 k-points, 5 steps) to 4.8 min (120 atoms, 9 k-points, 7 steps) on 16 vCPUs (AMD EPYC), summing to 16 min.", "r²SCAN single point, 20 runs (spin-polarised): from 14 s (20 atoms, 72 k-points) to 11 min (60 atoms, 81 k-points, cell with vacuum) on 16 vCPUs (AMD EPYC), summing to 55 min.", "r²SCAN single point (20 atoms, 4×4×4 k-mesh, spin-polarised): 14 s on 4 vCPUs (AMD EPYC).", "r²SCAN single point (100 atoms, 54 k-points, spin-polarised, cell with vacuum): 13 min on 32 vCPUs (AMD EPYC).", "r²SCAN single point with band energies, 3 runs (spin-polarised, cell with vacuum): from 3.9 min (100 atoms, 15 k-points, bands at 17 k-points) to 7.3 min (100 atoms, 20 k-points, bands at 17 k-points) on 16 vCPUs (AMD EPYC), summing to 16 min.", "r²SCAN single point with band energies (20 atoms, 32 k-points, bands at 1 k-point, spin-polarised): 13 s on 4 vCPUs (AMD EPYC).", "HSE06 single point (20 atoms, 32 k-points, spin-polarised): 30 s on 16 vCPUs (AMD EPYC).", "HSE06 single point, unfinished, 2 runs (60 atoms, 6 k-points, spin-polarised, cell with vacuum): 6.7 h each on 16 vCPUs (AMD EPYC).", "HSE06 single point (80 atoms, 4 k-points, spin-polarised, cell with vacuum): 78 min on 32 vCPUs (AMD EPYC).", "Together these used 289 vCPU-hours.", "These runs were for 5 cuts of its faces together."]}}